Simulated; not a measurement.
{"formula": "SrBi2O6", "space_group": "P-31m", "property": "an insulator's gap by self-consistent GW, the same whatever the starting functional", "method": {"name": "QSGW, starting from the crystal as relaxed in r²SCAN", "program": "VASP 6.6.1; our DFT code", "as_run": ["QSGW, by VASP on top of our DFT code's G₀W₀, on the structure that r²SCAN relaxed in our DFT code, without spin–orbit coupling or phonons. Starting from HSE06, the levels and orbitals are iterated in both G and the screening."], "by_quantity": ["band gap, least direct gap: QSGW"], "in_general": "Quasiparticle self-consistent GW iterates the levels and orbitals until they reproduce themselves, so it doesn't depend on the starting functional. Its screening lacks the attraction between electrons and holes and is too weak, so its gaps were 0.55 eV wider than measured ones on average over 154 crystals (Großmann and colleagues, 2025). Spin–orbit coupling and phonons, which both narrow gaps, are left out. Our DFT code calculates the first step and VASP the further cycles. Our own scripts extrapolate the first step in plane waves and k-points, add the cycles' change, corrected for their coarse mesh, and interpolate onto denser bands."}, "notes": ["QSGW, by VASP on top of our DFT code's G₀W₀, on the structure that r²SCAN relaxed in our DFT code, without spin–orbit coupling or phonons. Starting from HSE06, the levels and orbitals are iterated in both G and the screening."], "values": {"band_gap_by_QSGW_in_eV": 4.31, "least_direct_gap_by_QSGW_in_eV": 4.47}, "structure": {"cell": {"a": 5.571, "c": 5.369}, "sites": [["Sr", "1a", 0, 0, 0], ["Bi", "2d", "1/3", "2/3", 0.5], ["O", "6k", 0.3706, 0, 0.2831]], "relaxed_in": "r²SCAN", "starting_structure": "a measured one from the Crystallography Open Database"}, "notes_on_the_results": {"notes": ["Band gap by QSGW: 4.31 eV, indirect, from a point near k = (0.33, 0.33, 0.2) to Γ. The least direct gap is 4.47 eV, at Γ. Here k is in the reciprocal axes of the conventional cell.", "Between the two edge states HSE06 gives a gap of 2.77 eV, one step of GW from it gives 3.60 and QSGW gives 4.31.", "Spin–orbit coupling widens r²SCAN's gap by 0.03 eV, which isn't included."], "on_the_method": {"caveats": ["The numerical error is about ±0.14 eV, its largest part from interpolating between the mesh's k-points."], "uncertainty_of_the_calculation": {"band gap": "0.14 eV"}}}, "run_times": {"this_calculation": ["Our DFT code, G₀W₀@HSE06 quasiparticle energies with their ground state, 2 runs (9 atoms, 366 bands, 100 eV screening cutoff): 32 s (24 k-points) and 40 s (36 k-points) on 4 vCPUs (AMD EPYC).", "Our DFT code, G₀W₀@r²SCAN quasiparticle energies with their ground state, 4 runs (9 atoms, 3 k-points): from 7 s (366 bands, 100 eV screening cutoff) to 24 s (1,420 bands, 260 eV screening cutoff) on 4 vCPUs, summing to 55 s.", "Our DFT code, r²SCAN single point with band energies, 2 runs (9 atoms, 80 k-points): 4 s (bands at 2 k-points) and 6 s (bands at 11 k-points) on 4 vCPUs.", "Our DFT code, r²SCAN+SOC single point with band energies (9 atoms, 80 k-points, with a search for the band edges over many further k-points): 10 s on 16 vCPUs (AMD EPYC)."]}}